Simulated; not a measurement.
{"formula": "CsAg3S2", "space_group": "C2/m", "property": "orbital make-up of the electronic states", "method": {"name": "r²SCAN, with Löwdin's projections of the states", "program": "our DFT code", "known_error": "In our tests on 61 crystals, our DFT code and VASP agreed within 0.05 eV on a centre and 1 point on a share nine times in ten, but another choice of orbitals often changes a share by 10 to 60% of itself, and typically moves a centre by 0.1 eV, or by 0.3 for an early metal's d and 0.7 for a metal's p."}, "notes": ["Our DFT code projects the states on free atoms' orbitals, made orthogonal by Löwdin's method, and our own script averages over energy, so counts and shares are approximate.", "A shell's centre is the mean energy of the middle 80% of its filled states, over all its element's atoms, and its marks are the means around their 10% and 90% points. Its count includes its share of the bonds, so a formally empty shell has one too.", "Energies are from the valence-band top, and states are counted down to −12 eV, or −17 for Cs 5p and S 3p. A shell may have gaps between its marks, so its centre is a mean and needn't be a level. Weight in a distant band can pull a mark far out, and the centre too.", "The shares of the highest filled and the lowest empty state are means over any states that are degenerate with them. Those within 0.3 eV can differ, since a flatter band nearby can outweigh that state.", "The empty d shell of Cs isn't projected on, so the other atoms' shares take in part of that weight.", "These states are calculated without spin–orbit coupling, which would split Cs 5p.", "The remaining notes are on the crystal's structure and ground state.", "A real form can lie above another if it is made at high pressure or temperature. DFT can also misrank two forms, as r²SCAN puts rutile above anatase, and hcp Co above bcc.", "r²SCAN puts Cu's and Ag's filled d levels too high, so such a compound's gap is typically 0.6 to 1.1 eV too narrow, and can close."], "caution": "Some of these results are doubtful; see the notes after them.", "values": {"filled_shells": {"Cs 5p": {"electrons_per_atom": 6.0, "centre_eV": -8.75, "lower_mark_eV": -9.0, "upper_mark_eV": -8.4}, "Ag 4d": {"electrons_per_atom": 9.8, "centre_eV": -3.88, "lower_mark_eV": -5.1, "upper_mark_eV": -2.2}, "S 3p": {"electrons_per_atom": 5.0, "centre_eV": -2.68, "lower_mark_eV": -5.2, "upper_mark_eV": -0.7}}, "shares_within_0.3_eV_of_the_valence_band_top_percent": {"S 3p": 67, "Ag 4d": 30, "the rest": 3}, "shares_within_0.3_eV_of_the_conduction_band_bottom_percent": {"S 3p": 30, "Ag 4d": 8, "the rest": 62}, "shares_of_the_highest_filled_state_percent": {"S 3p": 71, "Ag 4d": 28, "the rest": 1}, "shares_of_the_lowest_empty_state_percent": {"S 3p": 23, "Ag 4d": 8, "the rest": 69}}, "structure": {"cell": {"a": 16.147, "b": 4.325, "c": 9.118, "beta": 112.88}, "sites": [["Cs", "4i", 0.1343, 0, 0.0414], ["Ag", "4i", 0.0601, 0, 0.4056], ["Ag", "4i", 0.3104, 0, 0.5824], ["Ag", "4i", 0.4053, 0, 0.3561], ["S", "4i", 0.1918, 0, 0.689], ["S", "4i", 0.4769, 0, 0.7631]], "relaxed_in": "r²SCAN", "starting_structure": "a measured one from the Crystallography Open Database"}, "ground_state": {"method": "r²SCAN", "program": "our DFT code", "energy_above_hull_meV_per_atom": 21, "magnetic_order": "none"}, "notes_on_the_results": {"notes": ["The highest energy at which Cs 5p holds most of the states is −8.45 eV, and the next band begins 2.85 eV above that.", "The rest of the states lies in shells that aren't named, such as most elements' outer s, or in no orbital, as between the atoms. At the conduction-band bottom it is so large that the named shells are a poor description. Most metals' empty p shells aren't projected on, so their neighbours' counts and shares take in part of that weight.", "The remaining notes are on the crystal's structure and ground state.", "The crystal lies 21 meV per atom above another structure of this formula, one built by analogy with a form of CsAu₃S₂, in space group P-3m1."]}, "run_times": {"this_property": ["Our DFT code, r²SCAN single point with density of states (12 atoms, 196 k-points, 1,372-point k-mesh for the density of states): 56 s on 16 vCPUs (AMD EPYC)."]}}